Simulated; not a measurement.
{"formula": "MgNb5Ru6", "space_group": "Immm", "property": "plasma frequency and Fermi velocity", "method": {"name": "r²SCAN", "program": "The DFT code and BoltzTraP2 26.3.1", "known_error": "In our tests on 28 metals, its plasma frequencies missed the measured ones by 13% in the median and were mostly too high, most of all in the magnets Fe and FeSn, at 1.7 and 2.6 times the measured."}, "notes": ["BoltzTraP2 interpolated the bands from 3306 irreducible k-points. The sums over the Fermi surface are at 300 K, without spin–orbit coupling. The plasma frequency is Drude's, unscreened. All electrons are taken to have one mean free path λ, which isn't calculated. Correlations that make electrons heavier are left out."], "values": {"plasma_frequency_eV": 2.67, "rms_fermi_velocity_1e5_m_per_s": 2.47, "resistivity_times_mean_free_path_1e-16_ohm_m2": 20.0, "lowest_plasma_frequency_eV": 2.59, "highest_plasma_frequency_eV": 2.72, "resistivity_times_mean_free_path_along_best_axis_1e-16_ohm_m2": 18.8, "resistivity_times_mean_free_path_along_worst_axis_1e-16_ohm_m2": 22.1}, "structure": {"cell": {"a": 4.417, "b": 6.409, "c": 13.165}, "sites": [["Mg", "2a", 0, 0, 0], ["Nb", "2d", 0.5, 0, 0.5], ["Nb", "4i", 0, 0, 0.3432], ["Nb", "4j", 0.5, 0, 0.1664], ["Ru", "4h", 0, 0.2597, 0.5], ["Ru", "8l", 0, 0.2445, 0.1702]], "relaxed_in": "r²SCAN", "starting_structure": "a calculated one from the Alexandria database"}, "ground_state": {"method": "r²SCAN", "program": "dft", "energy_above_hull_meV_per_atom": 38, "magnetic_order": "none"}, "notes_on_the_results": {"notes": ["The plasma frequency is 2.72 eV along a, 2.69 along c and 2.59 along b, with a root mean square of 2.67. On their own k-mesh, these sums have 0.69 states per eV and atom at the Fermi level.", "The resistivity times λ is 18.8 × 10⁻¹⁶ Ω m² along b, 19.3 along a and 22.1 along c, with a harmonic mean of 20.0.", "The remaining notes are on the crystal's structure and ground state.", "The crystal's relaxation began in space group C2/m with 12 atoms in the primitive cell, and ended within 0.03 Å of the higher symmetry of space group Immm."]}, "run_times": {"this_property": ["r²SCAN single point with band energies, 13 runs (12 atoms, 243 k-points): from 9 s (bands at 77 k-points) to 29 s (bands at 826 k-points) on 16 vCPUs (AMD EPYC), summing to 4.6 min.", "BoltzTraP2, band interpolation and Boltzmann transport, 4 runs (12 atoms, 9 bands): from 4 s (77 irreducible k-points) to 10 s (1,178 irreducible k-points) on 4 vCPUs (Intel Xeon), summing to 23 s.", "BoltzTraP2, band interpolation and Boltzmann transport (12 atoms, 9 bands, 3,306 irreducible k-points): 31 s on 32 vCPUs (AMD EPYC).", "Together these used 92 vCPU-minutes."]}}